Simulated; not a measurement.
{"formula": "Nb2OF8", "space_group": "P2/c", "property": "Bader charges", "method": {"name": "r²SCAN+rVV10, with Bader's analysis of the density", "program": "our DFT code", "known_error": "In our tests on over 100 crystals, our DFT code's and VASP's mean charges of an element differed by 0.01 e in the median, and by about 0.3 e at most, in perchlorates, where our DFT code's match a calculation with all the electrons."}, "notes": ["Sites are numbered by element in the order of the structure's list, and are given only where an element's atoms differ by 0.05 e or more.", "A Bader charge is not an oxidation state: in a salt it's usually smaller, and in an alloy it also counts how the atoms share the space.", "Our own script averages the atoms' charges, and gives any maximum of the density on a bond between two like atoms of a non-metal or metalloid to those atoms.", "The remaining notes are on the crystal's structure and ground state.", "In a wide-gap oxide of Ti, V, Nb, Ta, Mo or W, the gap in r²SCAN+rVV10 is typically 0 to 15% below the measured edge of absorption, by our tests."], "caution": "The crystal's structure or ground state is in some doubt; see the notes after the results.", "structure": {"cell": {"a": 8.514, "b": 4.965, "c": 15.336, "beta": 105.94}, "sites": [["Nb", "4g", 0.036, 0.0937, 0.1538], ["Nb", "4g", 0.422, 0.2376, 0.6197], ["O", "4g", 0.2048, 0.06, 0.6277], ["F", "2e", 0, 0.8149, 0.25], ["F", "2f", 0.5, 0.9249, 0.25], ["F", "4g", 0.0197, 0.4261, 0.0987], ["F", "4g", 0.1374, 0.069, 0.9286], ["F", "4g", 0.1485, 0.2335, 0.2775], ["F", "4g", 0.3273, 0.3804, 0.5074], ["F", "4g", 0.3518, 0.5175, 0.682], ["F", "4g", 0.3656, 0.3508, 0.8595], ["F", "4g", 0.4642, 0.105, 0.081]], "relaxed_in": "r²SCAN+rVV10", "starting_structure": "a calculated one from the Materials Project"}, "values": {"mean_charges_e": {"Nb": 3.07, "O": -1.05, "F": -0.64}, "charges_of_unlike_sites_e": {"Nb1": 3.01, "Nb2": 3.13, "F1": -0.71, "F2": -0.73, "F3": -0.61, "F4": -0.61, "F5": -0.7, "F6": -0.59, "F7": -0.64, "F8": -0.59, "F9": -0.63}, "mean_basin_volumes_Å3": {"Nb": 9.0, "O": 15.3, "F": 15.3}}, "ground_state": {"method": "r²SCAN+rVV10", "program": "our DFT code", "energy_above_hull_meV_per_atom": 42, "magnetic_order": "none"}, "notes_on_the_results": {"notes": ["The remaining notes are on the crystal's structure and ground state.", "The crystal's relaxation moved far from the starting structure."]}, "run_times": {"this_property": ["Our DFT code, r²SCAN+rVV10 single point with Bader charges (44 atoms, 64 k-points): 39 s on 16 vCPUs (AMD EPYC)."]}}